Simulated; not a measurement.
{"formula": "YbCr4Al8", "space_group": "I4/mmm", "property": "magnetic moments under pressure", "method": {"name": "r²SCAN, from cells of slightly less and more volume with the shape and atoms relaxed, at 0 K", "program": "dft", "known_error": "In our tests of r²SCAN on three strongly magnetic metals, the net moment's fall with pressure was within 12% of the measured one in two of them, but three times too small in YFe₂, and in 29 crystals whose d ln m/d ln V was 1 or more, another meta-GGA found no magnetic order in half, and typically differed by a factor of two in the rest."}, "notes": ["The values leave out spin–orbit coupling.", "The remaining notes are on the crystal's structure and ground state.", "r²SCAN binds trivalent Yb too weakly, by about 0.6 eV for each Yb atom beyond its usual error, and divalent YbCl₂ by 0.4, in our tests against measurement. It also puts Yb's filled 4f levels too high, which narrows the gap of a compound of divalent Yb or closes it. r²SCAN puts the magnetic metals Cr, Fe and Co too low in energy beside many of their compounds, so one that has been made can seem unstable, most of all where that element is among its competing phases.", "r²SCAN can give a metal moments that are too large, or that the real one lacks, and can choose the wrong order."], "caution": "The crystal's structure or ground state is in some doubt; see the notes after the results.", "structure": {"cell": {"a": 9.015, "c": 5.206}, "sites": [["Yb", "2a", 0, 0, 0], ["Cr", "8f", 0.25, 0.25, 0.25], ["Al", "8i", 0.3467, 0, 0], ["Al", "8j", 0.2749, 0.5, 0]], "relaxed_in": "r²SCAN", "starting_structure": "a calculated one from the Materials Project"}, "values": {"log_moment_slope_with_log_volume": 0.98, "hydrostatic_bulk_modulus_GPa": 89.4}, "ground_state": {"method": "r²SCAN", "program": "dft", "energy_above_hull_meV_per_atom": 5, "magnetic_order": "antiferromagnetic"}, "notes_on_the_results": {"notes": ["With 2% less and more volume (steps of 0.02 in ln V), and the shape and atoms relaxed, in the same magnetic order, the pressure changes by +1.86 and −1.72 GPa, which is a bulk modulus of 89.4 GPa. Each 1% of volume changes a by 0.31% and c by 0.39%.", "The integral of the spin density's size, which is 1.16 μB per atom, changes by −2.00% when squeezed and by +1.90% when stretched, so d ln m/d ln V is 0.98.", "The remaining notes are on the crystal's structure and ground state.", "Spin–orbit coupling takes the ground state's density of states at the Fermi level from 0.38 to 0.95 per eV per atom. So large a change may come from a sharp peak, and is then unreliable."]}, "run_times": {"this_property": ["r²SCAN relaxation in a fixed cell, 5 runs (26 atoms, 250 k-points, spin-polarised): from 61 s (1 step) to 2.0 min (3 steps) on 16 vCPUs (AMD EPYC), summing to 7.8 min."]}}